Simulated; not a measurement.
{"material": "amorphous Sn₇₆Si₂₄ oxide", "nominal_atomic_percent": {"O": 66.67, "Si": 8.0, "Sn": 25.33}, "how_its_cells_were_made": "The learned potential PET-MAD-S 1.6 cooled 6 melts of about 100 atoms (starting temperature 3500 to 4000 K) at 76 to 89 K/ps, with its pressure corrected to DFT's, to 45% of their starting temperature, and then to 300 K in a few ps. VASP, in r²SCAN+rVV10 without spin, then relaxed each glass's atoms and volume at 0 K. Springs kept the hot anions from pairing. So fast a quench leaves more disorder than a real glass has, and the composition may really crystallise or unmix.", "cell": "Number 1 of 6. One cell's values scatter about the glass's.", "atoms_in_the_cell": {"O": 66, "Si": 8, "Sn": 25}, "structure": {"method": "A learned potential's quench, last relaxed in r²SCAN+rVV10 by our DFT code.", "cubic_cell_side_angstrom": 10.839, "positions_angstrom": {"O": [[2.13, 5.87, 6.38], [8.01, 6.26, 2.32], [8.28, 10.2, 8.69], [3.68, 1.3, 0.68], [5.63, 10.35, 7.96], [9.17, 6.51, 4.7], [9.1, 1.71, 7.8], [3.19, 9.56, 10.22], [9.47, 4.25, 8.07], [5.58, 5.2, 0.21], [2.17, 4.1, 8.28], [0.1, 7.86, 0.26], [3.61, 4.03, 2.15], [8.71, 5.82, 10.75], [3.16, 0.76, 8.6], [4.46, 7.06, 6.25], [8.68, 3.21, 5.71], [8.78, 3.27, 0.84], [9.28, 9.15, 5.02], [0.35, 2.94, 6.52], [6.88, 2.06, 9.54], [7.16, 9.49, 3.05], [8.16, 1.34, 2.93], [10.45, 7.99, 2.87], [3.94, 4.72, 4.98], [7.0, 5.25, 8.59], [10.55, 2.62, 3.02], [1.19, 1.47, 1.14], [6.48, 2.66, 7.07], [6.96, 7.82, 6.04], [5.17, 10.51, 4.73], [1.66, 9.6, 1.67], [10.38, 9.85, 7.3], [10.81, 5.22, 1.92], [0.75, 1.67, 9.13], [4.87, 7.76, 8.97], [0.52, 6.08, 9.04], [6.39, 4.65, 3.13], [3.52, 9.52, 6.28], [2.97, 8.07, 3.74], [9.46, 0.64, 0.05], [5.63, 7.29, 3.68], [10.34, 10.75, 2.77], [1.91, 10.82, 4.15], [6.16, 8.08, 0.91], [2.02, 8.36, 8.26], [6.32, 2.42, 4.6], [3.75, 1.79, 3.69], [7.72, 7.62, 8.52], [6.75, 4.96, 5.72], [4.19, 3.17, 9.53], [9.81, 7.18, 7.3], [4.01, 9.99, 2.34], [7.59, 10.77, 6.13], [0.6, 10.07, 10.11], [1.37, 3.96, 10.73], [6.74, 10.67, 0.72], [1.62, 0.49, 6.57], [4.65, 5.11, 7.58], [3.62, 2.3, 6.42], [9.88, 0.98, 4.97], [6.24, 2.83, 1.22], [8.68, 8.77, 1.01], [0.64, 8.13, 5.32], [2.83, 6.14, 10.0], [3.21, 7.6, 1.12]], "Si": [[3.7, 5.57, 6.29], [9.77, 1.28, 3.4], [7.1, 3.38, 5.7], [7.13, 9.26, 1.43], [10.07, 7.83, 4.42], [1.71, 4.98, 9.51], [9.69, 3.06, 7.01], [2.98, 8.76, 2.29]], "Sn": [[10.1, 0.3, 8.9], [0.04, 3.4, 1.26], [7.7, 1.53, 0.56], [2.66, 0.68, 2.39], [0.29, 10.36, 5.45], [7.03, 0.23, 4.24], [7.21, 6.33, 4.25], [4.8, 7.03, 0.01], [10.45, 9.79, 1.09], [8.49, 8.91, 7.0], [5.78, 3.71, 8.61], [4.35, 3.19, 0.59], [4.6, 8.5, 4.8], [1.85, 8.0, 10.25], [9.0, 6.0, 8.79], [2.14, 0.65, 10.28], [3.41, 0.6, 5.44], [9.73, 6.76, 1.43], [0.93, 7.17, 7.13], [4.77, 3.55, 3.7], [1.94, 2.29, 7.53], [3.85, 9.66, 8.29], [6.06, 6.8, 7.6], [7.3, 4.7, 1.28], [7.09, 0.8, 7.92]]}}, "density": {"method": "The volume that VASP's r²SCAN+rVV10 gave after the learned potential's quench.", "known_error": "It was 4% from the measured density (root mean square) in 45 oxide glasses and dense films.", "g_per_cm3": 5.54}, "thermal_conductivity": {"method": "Calculated by the harmonic theory of Allen and Feldman, in r²SCAN+rVV10 without spin, by our plane-wave PAW DFT code. That relaxed the cell's atoms again at its volume, to 0.003 eV/Å, and found its force constants by perturbation theory, at 500 eV and Γ. They were interpolated to 4×4×4 wavevectors, with the long-ranged forces of the Born charges. A mode's diffusivity sums its couplings to the others by the heat flux, and we gave that sum's delta function a Gaussian's standard deviation of 1.2 meV, which is four spacings of the lower half of the modes. The modes have Bose–Einstein statistics, and the structure is frozen at every temperature. Anharmonicity, the long free paths of sound waves, any electrons' heat and a film's interfaces are left out.", "known_error": "It usually reads low, and it failed its check on films. For about 55 bulk oxide glasses at room temperature, it gave a median 0.8 of the measured value, and 0.65 to 1.1 for eight in ten. About a quarter of those were measured as diffusivities, which we multiplied by our own heat capacities. For 19 oxide and nitride films the median was 0.8 too, but that range was 0.5 to 1.6, and it predicted the changes between one laboratory's films no better than assuming none. In–Zn and In–Ga–Zn oxides read 0.45 to 0.75, and no oxide of Hf or Zr could be checked. Other temperatures are nearly unchecked, and the cold values can be much lower still, as Si₃N₄'s was at 100 K.", "at_300_k_w_per_m_k": 0.717, "along_x_y_and_z_at_300_k_w_per_m_k": [0.692, 0.716, 0.744], "by_temperature_w_per_m_k": {"100 K": 0.405, "150 K": 0.532, "200 K": 0.618, "250 K": 0.676, "300 K": 0.717, "400 K": 0.768, "500 K": 0.797, "600 K": 0.814}}, "dielectric_response": {"method": "Perturbation theory in r²SCAN+rVV10 by our DFT code, on a shifted 2×2×2 mesh, with the ions' part from the harmonic modes at Γ. One soft mode can dominate that part in a cell.", "known_error": "These weren't themselves checked against measurements. In 356 oxide cells both constants were a median 2% above those of a method in VASP, whose static constant erred by about 25% against measured oxides. That one was 1.6 to 1.8 times too high for five of nine films with much La or Zr, and only 0.4 to 0.6 of the four highest measured constants, those of Nb₂O₅, SrTa₂O₆, LaLuO₃ and a bismuth borate.", "electronic_dielectric_constant": 3.77, "static_dielectric_constant": 18.2, "mean_born_charges_e": {"O": -1.95, "Si": 3.4, "Sn": 4.05}}, "run_times": ["r²SCAN+rVV10 relaxation, perturbation theory with a field and Allen–Feldman sums in our DFT code (99 atoms): 582 s on 16 vCPUs (AMD EPYC)."]}